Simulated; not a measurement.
{"formula": "GaNb3O9", "space_group": "Pmc2_1", "property": "surface energy and band edges", "of": {"face": "(2 1 0)", "termination": "2 O, with O at 0.11 Å beneath it as cut"}, "method": {"name": "r²SCAN on a slab, with HSE06 for the band edges that are marked so", "program": "dft", "known_error": "In our tests on ten faces, ionisation energies were on average 0.4 eV off in HSE06 and 0.8 in r²SCAN, and up to 1.1 and 1.7 too low (MgO), and seven faces' affinities 0.3 and 0.4 eV off on average, and up to 0.9 and 1.2; the surface energy is untested."}, "notes": ["The band edges are the crystal's own, and leave out the face's states in the gap.", "The cut breaks 8.2 Nb–O (1.96 to 2.14 Å) and 2.1 Ga–O (1.91 Å) bonds per nm², for the two new faces together.", "The slab is bare and stoichiometric. A learned potential (PET-OMat) chose its cut and starting positions, from which r²SCAN relaxed it, with its middle held. A reconstruction may have been missed.", "The remaining notes are on the crystal's structure and ground state.", "In a wide-gap oxide of Ti, V, Nb, Ta, Mo or W, the gap in r²SCAN is typically 0 to 15% below the measured edge of absorption, by our tests."], "caution": "Some of these results are doubtful; see the notes after them.", "values": {"surface_energy_J_per_m2": 0.74, "ionisation_energy_eV": 7.96, "electron_affinity_eV": 4.9, "ionisation_energy_hse06_eV": 8.71, "electron_affinity_hse06_eV": 4.65, "gap_at_face_eV": 2.59, "filled_surface_states_above_valence_top_eV": 0.47, "tensile_surface_stress_averaged_over_directions_N_per_m": 1.6, "outer_atoms_move_out_from_slab_middle_A": {"O": {"least": -0.29, "greatest": 0.21}}}, "structure": {"cell": {"a": 8.649, "b": 4.851, "c": 7.482}, "sites": [["Ga", "2a", 0, 0.0274, 0], ["Nb", "2b", 0.5, 0.0114, 0.1856], ["Nb", "4c", 0.1914, 0.488, 0.7612], ["O", "2a", 0, 0.2435, 0.3108], ["O", "2a", 0, 0.2571, 0.6676], ["O", "2b", 0.5, 0.1556, 0.9682], ["O", "4c", 0.1582, 0.3023, 0.9905], ["O", "4c", 0.3234, 0.2374, 0.6535], ["O", "4c", 0.3394, 0.2557, 0.3012]], "relaxed_in": "r²SCAN", "starting_structure": "a calculated one from the Open Quantum Materials Database", "slab": {"atoms": 156, "thickness_A": 19.4, "surface_cell": {"a": 7.48, "b": 13.0, "gamma": 90.0}}}, "ground_state": {"method": "r²SCAN", "program": "dft", "energy_above_hull_meV_per_atom": 90, "magnetic_order": "none"}, "notes_on_the_results": {"notes": ["Relaxing forms new Ga–O bonds of 1.88 Å in place of severed ones.", "It moves O atoms by up to 1.0 Å, so the values are of a face that has rearranged, and may no longer end as it was cut.", "The surface energy isn't converged with thickness: a thinner slab gives 0.84 J/m².", "The surface stress isn't converged with thickness: a thinner slab gives 1.9 N/m.", "Another cut of this face, which the learned potential puts about as low or lower, wasn't calculated to the end or failed a check.", "The remaining notes are on the crystal's structure and ground state.", "The crystal's relaxation began in space group P2_1 with 26 atoms in the primitive cell, and ended within 0.03 Å of the higher symmetry of space group Pmc2_1."]}, "run_times": {"this_property": ["The learned potential PET-OMat, first guess at the structure, which DFT may not use (26 atoms): 11 s on 4 vCPUs (Intel Xeon).", "The learned potential PET-OMat, screening and relaxations of candidate slabs, 6 runs: from 3.3 min (at most 128 atoms, 1 face) to 9.0 min (at most 128 atoms, 12 faces) on 16 vCPUs, summing to 34 min.", "r²SCAN single point, 13 runs: from 16 s (104 atoms, 2 k-points, cell with vacuum) to 4.1 min (26 atoms, 720 k-points) on 16 vCPUs, summing to 20 min.", "r²SCAN single point, 2 runs (26 atoms): 25 s (60 k-points) and 33 s (50 k-points) on 4 vCPUs (AMD EPYC).", "r²SCAN single point, 4 runs (26 atoms): from 27 s (54 k-points) to 3.7 min (756 k-points) on 4 vCPUs, summing to 5.6 min.", "r²SCAN relaxation in a fixed cell, 5 runs (6 k-points, cell with vacuum): from 46 s (78 atoms, 6 steps) to 2.3 min (156 atoms, 9 steps) on 16 vCPUs (AMD EPYC), summing to 8.6 min.", "r²SCAN single point with band energies, 2 runs (bands at 14 k-points, cell with vacuum): 2.2 min (130 atoms, 9 k-points) and 2.9 min (156 atoms, 6 k-points) on 16 vCPUs (AMD EPYC).", "r²SCAN single point with band energies, 2 runs (26 atoms, bands at 1 k-point): 13 s (24 k-points) and 18 s (36 k-points) on 4 vCPUs (AMD EPYC).", "HSE06 single point with band energies (26 atoms, 24 k-points, bands at 5 k-points): 36 s on 16 vCPUs (AMD EPYC).", "HSE06 single point, 2 runs (cell with vacuum): 1.9 min (104 atoms, 2 k-points) and 2.1 min (78 atoms, 4 k-points) on 16 vCPUs (AMD EPYC).", "Together these used 20 vCPU-hours.", "These runs were for 6 cuts of its faces together."]}}